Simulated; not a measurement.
{"series": "Cu(acac)2* (acac is acetylacetonate, C5H7O2), on the clean faces of conductors", "what_changes": "the face", "about": "These values are gathered from the members' own records, and the series may have further members that aren't given here. A pair of members is compared in the methods that have both. The methods disagree on it if two put it in opposite orders, each by more than any stated margin, and it's otherwise too close to tell if one is within that margin. Signs are counted likewise. A percentage is null where the mean size is within the margin. Agreement between methods doesn't show that they're right.", "quantities": [{"quantity": "the energy of Cu(acac)2(g) → Cu(acac)2*, in eV", "methods_and_checks": ["Plane-wave PAW DFT. rev-vdW-DF2 made the structures and vibrations, from starts that learned potentials proposed, and r²SCAN+rVV10, optB88-vdW and RPBE are single points on those structures. optB88-vdW is close kin to rev-vdW-DF2, so their agreement shows little, and RPBE has no dispersion, so it binds large fragments too weakly. A star marks what is adsorbed. Each fragment is alone in its cell on a clean face, where a film that grows is crowded and rough. Energies are electronic, with no zero-point energy unless they say so. Against 9 binding energies of H, O and small molecules on Ru, Rh and Ir, derived from measurements, the mean absolute error was 0.33 eV (29% of the mean size) in rev-vdW-DF2, 0.49 (43%) in r²SCAN+rVV10, 0.33 (29%) in optB88-vdW and 0.29 (25%) in RPBE. In rev-vdW-DF2, all of them were too strong. RPBE's error is mostly that of NH₃ and two alkanes, which it binds too weakly or not at all. In rev-vdW-DF2, 7 differences between them of over 0.2 eV (0.61 on average) were 25% off, and 100% had the right sign. So rev-vdW-DF2 missed our pass mark (0.2 eV and 25%, with differences under 50% off and 85% right in sign). Trends between faces are barely tested. No measured case had a halogen, a precursor or a large ligand, or was on Mo or a compound. In all 26 whole reactions that were checked against tabulated enthalpies (of metal halides, carbonyls and RuO₄), all four methods put the way from the gaseous precursor to the film too far uphill, by a mean 1.6 to 1.9 eV a molecule (47% to 57% of the mean size). Their spread doesn't show this error, and how it's shared among the steps is unknown."], "members": [{"member": "Cu(111)", "rev-vdW-DF2": -1.55, "r²SCAN+rVV10": -2.0, "optB88-vdW": -1.8, "RPBE": 0.94}, {"member": "η₂-CuAl(001)", "rev-vdW-DF2": -4.41, "r²SCAN+rVV10": -4.57, "optB88-vdW": -4.7, "RPBE": -2.29}, {"member": "θ-CuAl₂(001)", "note": "It moves an atom of the slab by 0.89 Å, so it doesn't simply lie on the face as that was cut.", "rev-vdW-DF2": -4.62, "r²SCAN+rVV10": -4.73, "optB88-vdW": -4.96, "RPBE": -2.21}, {"member": "θ-CuAl₂(101)", "note": "In DFT 4 of its 6 starts didn't stay whole, and the lowest of those became Cu* + 2 acac*, so this minimum may be a high and short-lived one, whose energy is no guide to how strongly the face binds it.", "rev-vdW-DF2": -4.47, "r²SCAN+rVV10": -4.61, "optB88-vdW": -4.74, "RPBE": -2.16}], "agreement": {"margin": 0.05, "all methods but RPBE": {"on_each_member's_sign": {"agree": 4, "disagree": 0}, "on_each_pair's_order": {"agree": 5, "disagree": 0, "too_close_to_tell": 1}}, "all methods": {"on_each_member's_sign": {"agree": 3, "disagree": 1}, "on_each_pair's_order": {"agree": 3, "disagree": 2, "too_close_to_tell": 1}}, "r²SCAN+rVV10 against rev-vdW-DF2": {"on_each_member's_sign": {"agree": 4, "disagree": 0}, "on_each_pair's_order": {"agree": 5, "disagree": 0, "too_close_to_tell": 1}, "mean_difference": -0.215, "mean_absolute_difference_as_percent_of_the_mean_size": 5.7, "mean_absolute_difference_in_changes_between_members_as_percent_of_their_mean_size": 11.2}, "optB88-vdW against rev-vdW-DF2": {"on_each_member's_sign": {"agree": 4, "disagree": 0}, "on_each_pair's_order": {"agree": 5, "disagree": 0, "too_close_to_tell": 1}, "mean_difference": -0.288, "mean_absolute_difference_as_percent_of_the_mean_size": 7.6, "mean_absolute_difference_in_changes_between_members_as_percent_of_their_mean_size": 3.1}, "RPBE against rev-vdW-DF2": {"on_each_member's_sign": {"agree": 3, "disagree": 1}, "on_each_pair's_order": {"agree": 3, "disagree": 2, "too_close_to_tell": 1}, "mean_difference": 2.33, "mean_absolute_difference_as_percent_of_the_mean_size": 62.0, "mean_absolute_difference_in_changes_between_members_as_percent_of_their_mean_size": 13.1}}}]}